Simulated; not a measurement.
{"formula": "K2CoCl2F2", "space_group": "C2/m", "property": "orbital make-up of the electronic states", "method": {"name": "r²SCAN+U (U = 2.3 eV on Co), with Löwdin's projections of the states", "program": "our DFT code", "known_error": "In our tests on eleven compounds of Cr to Ni, VASP's U, which acts on other orbitals than our DFT code's, gave the d states 1 to 9 points more of the valence edge, in one made the lowest empty state another band's, and moved the d states' centre up by up to 0.4 eV and the anion's p down by up to 0.6 in the five where those were compared, while another choice of orbitals often changes a share by 10 to 60% of itself."}, "notes": ["Our DFT code projects the states on free atoms' orbitals, made orthogonal by Löwdin's method, and our own script averages over energy, so counts and shares are approximate.", "A shell's centre is the mean energy of the middle 80% of its filled states, over all its element's atoms, and its marks are the means around their 10% and 90% points. Its count includes its share of the bonds, so a formally empty shell has one too.", "What a shell has below the lowest energy that is counted, as in the 2s bands of N, O and F, is left out, so its count can be short.", "Energies are from the valence-band top, and states are counted down to −12 eV, or −17 for K 3p. A shell may have gaps between its marks, so its centre is a mean and needn't be a level. Weight in a distant band can pull a mark far out, and the centre too.", "The U lowers the filled states of the shell that it acts on and raises the empty ones, so these figures depend on its size.", "The shares of the highest filled and the lowest empty state are means over any states that are degenerate with them. Those within 0.3 eV can differ, since a flatter band nearby can outweigh that state.", "The rest of the states lies in shells that aren't named, such as most elements' outer s, or in no orbital, as between the atoms. Most metals' empty p shells aren't projected on, so their neighbours' counts and shares take in part of that weight.", "The remaining notes are on the crystal's structure and ground state.", "In our tests on five chlorides and bromides, the gap in r²SCAN with a U was up to 1.5 eV too narrow. We have tested no fluoride, whose gap may be several eV too narrow.", "r²SCAN+U can choose the wrong magnetic order, or give one to a crystal that really has none."], "caution": "The crystal's structure or ground state is in some doubt; see the notes after the results.", "values": {"filled_shells": {"K 3p": {"electrons_per_atom": 6.0, "centre_eV": -11.54, "lower_mark_eV": -11.6, "upper_mark_eV": -11.5}, "Co 3d": {"electrons_per_atom": 7.2, "centre_eV": -2.5, "lower_mark_eV": -4.7, "upper_mark_eV": -0.2}, "Cl 3p": {"electrons_per_atom": 5.7, "centre_eV": -1.9, "lower_mark_eV": -3.6, "upper_mark_eV": -0.9}, "F 2p": {"electrons_per_atom": 5.8, "centre_eV": -2.89, "lower_mark_eV": -4.3, "upper_mark_eV": -1.4}}, "shares_within_0.3_eV_of_the_valence_band_top_percent": {"Co 3d": 78, "F 2p": 16, "Cl 3p": 6, "the rest": 1}, "shares_within_0.3_eV_of_the_conduction_band_bottom_percent": {"Co 3d": 94, "F 2p": 4, "Cl 3p": 1, "the rest": 1}, "shares_of_the_highest_filled_state_percent": {"Co 3d": 75, "Cl 3p": 12, "F 2p": 12, "the rest": 1}, "shares_of_the_lowest_empty_state_percent": {"Co 3d": 94, "F 2p": 4, "the rest": 1}, "other_spins_edge_below_the_valence_band_top_eV": 0.34, "other_spins_edge_above_the_conduction_band_bottom_eV": 1.36, "top_and_bottom_have_opposite_spins": false}, "structure": {"cell": {"a": 12.495, "b": 3.826, "c": 7.046, "beta": 121.01}, "sites": [["K", "4i", 0.1808, 0, 0.7146], ["Co", "2a", 0, 0, 0], ["Cl", "4i", 0.4541, 0, 0.7226], ["F", "4i", 0.1715, 0, 0.0749]], "relaxed_in": "r²SCAN+U (U = 2.3 eV on Co)", "starting_structure": "a calculated one from the Alexandria database"}, "ground_state": {"method": "r²SCAN+U", "program": "our DFT code", "energy_above_hull_meV_per_atom": 40, "magnetic_order": "ferromagnetic", "kind_of_order_is_decided_in_this_method": false}, "notes_on_the_results": {"notes": ["The highest energy at which K 3p holds most of the states is −11.42 eV, and the next band begins 6.10 eV above that.", "The remaining notes are on the crystal's structure and ground state.", "The magnetic order is undecided, since the lowest states are too close to rank with confidence.", "The electrons with a U may settle in several states, and this is the lowest that a search found in this cell."]}, "run_times": {"this_property": ["Our DFT code, r²SCAN+U single point with density of states (7 atoms, 8×8×8 k-mesh, 17×17×17 k-mesh for the density of states, spin-polarised): 92 s on 16 vCPUs (Intel Xeon)."]}}